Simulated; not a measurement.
{"material": "ZrO2 with Zn on 3.12% of the cation sites and compensating vacancies on 1.56% of the O sites, as a (111) film at 0% biaxial strain", "wanted": "its permittivity, stiffness and piezoelectric constants", "series": ["ZrO2 with 1 X on cation sites and 1 anion vacancy, in a cell of 32 formula units, as a (111) film at 0% strain: the element X changes", "ZrO2 with 1 Zn on cation sites and 1 anion vacancy, in a cell of 32 formula units, as a (111) film: the strain changes"], "method": "Plane-wave PAW DFT in our DFT code, at 0 K, in a neutral periodic cell of 32 formula units, Zr31ZnO63, with a smooth cutoff centred at 570 eV (510 in HSE06). Structures were searched with the learned potential PET-MAD, and relaxed on the forces of r²SCAN+rVV10. The cations are in one fixed quasi-random arrangement. Vacancies and guest anions are on the lowest sites that a search of each stress-free phase found. The search for the tetragonal phase leans against forms in which Hf and Zr lose their eighth bond, so such a form can lie lower. The film is a bulk cell with no surfaces, whose plane is held at this strain from the same composition's stress-free polar phase (positive is tensile). It can stretch and shear out of that plane. The other phases are clamped to that plane, each in the lowest of the orientations that fit it best. One that wasn't found may last in an orientation that fits less well. Values in r²SCAN, PBEsol and LDA are each relaxed again in that functional, on its own lattice. Gaps are between the last filled and the first empty level on four k-points that include Γ, after a search for lower electronic states, and HSE06's are on the r²SCAN+rVV10 structures. Optical permittivities and Born charges are by perturbation theory, on k-points that our DFT code refines. The ions' harmonic response, the stiffness and the Berry phases are by finite differences on the k-point (¼, ¼, ¼).", "definitions": "Permittivities are relative and at fixed strain, stiffnesses are at fixed field, and piezoelectric constants are the proper ones. All are those of one domain, with no part from moving walls, hopping defects or a change of phase. Axes 1, 2 and 3 are x, y and z, which lie along or near each cell's a, b and c. In the polar phase a is the long axis, and c points along the polarisation as counted from the fluorite structure. The tetragonal phase has a cell like the fluorite's, and its fourfold axis is that of its largest shift, which is usually a. d33f is along the normal of the film, with the plane across it clamped. A mean is a third of the trace. Stiffnesses are the slopes of the stress in the strained state, and C13 is that of σ3. The effective polar frequency is that at which one vibration with all the Born charges' strength would give the ions' part of the permittivity. The shifts are means along axis 3, for a field or a strain along it, and linearity is tested only there. Coordinations are Hoppe's effective ones.", "known_errors": ["Mean errors of r²SCAN+rVV10 against measurements at room temperature, with marks that were set beforehand: monoclinic and polar fluorites' static permittivity, 17% on 4 values (mark 25%); bulk yttria-stabilised zirconia's static permittivity, 21% on 4 values (mark 20%) and 44% on 1 change with doping, which misses; doped tetragonal and cubic films' static permittivity, 41% on 6 values (mark 25%), which misses; yttria-stabilised zirconia's optical permittivity, 9% on 1 value (mark 10%).", "For HfO2 and its alloys alone, the sizes were off by these amounts: static permittivity −31 to +145% (8 values).", "For ZrO2 and its alloys alone, the sizes were off by these amounts: static permittivity −11 to +27% (6 values); optical permittivity +9% (1 value).", "Laboratories differ by up to about half on these permittivities. Stiffnesses, piezoelectric constants, strained films and uncompensated vacancies weren't checked against measurements.", "Against denser k-meshes, in one or two doped cells, the semilocal permittivities, stiffnesses and e33 moved by 0.2% at most, and the shears' e by under 2%, but the one k-point splits tetragonal HfO2's two equal principal values by up to 6%.", "In 16 polar cells VASP, along our DFT code's patterns of shifts, differed on average by 2.9% in the ions' part of ε33, 3.7% in e33 and 0.6% in C33.", "In 3 doped hafnias, the standard deviation between two or three quasi-random arrangements was 0 to 2% in the monoclinic phase's mean static permittivity, 1 to 5% in the polar one's, 18 to 39% in the tetragonal one's and 7 to 43% in e33.", "In 5 doped zirconias, the standard deviation between two or three quasi-random arrangements was 0 to 1% in the monoclinic phase's mean static permittivity, 1 to 10% in the polar one's, 2 to 7% in the tetragonal one's and 3 to 32% in e33."], "phases": {"polar orthorhombic (Pca2₁)": {"mean_static_permittivity": {"r²SCAN+rVV10": 25.2, "r²SCAN": 25.9, "PBEsol": 26.5, "LDA": 24.8}, "static_permittivity_normal_to_the_film": {"r²SCAN+rVV10": 25.4, "r²SCAN": 26.1, "PBEsol": 26.7, "LDA": 25.0}, "static_permittivity_11_22_33": {"r²SCAN+rVV10": [21.2, 26.5, 27.8], "r²SCAN": [21.6, 27.6, 28.5], "PBEsol": [22.4, 28.5, 28.5], "LDA": [21.1, 26.4, 26.9]}, "mean_optical_permittivity": {"r²SCAN+rVV10": 5.01, "r²SCAN": 4.98, "PBEsol": 5.46, "LDA": 5.45}, "e33_C_per_m2": {"r²SCAN+rVV10": -1.55, "r²SCAN": -1.35, "PBEsol": -1.45, "LDA": -1.7}, "e31_C_per_m2": {"r²SCAN+rVV10": -1.67, "r²SCAN": -1.92, "PBEsol": -1.56, "LDA": -1.19}, "e32_C_per_m2": {"r²SCAN+rVV10": -1.94, "r²SCAN": -1.91, "PBEsol": -1.82, "LDA": -1.78}, "e15_C_per_m2": {"r²SCAN+rVV10": -0.23, "r²SCAN": -0.28, "PBEsol": -0.23, "LDA": -0.15}, "e24_C_per_m2": {"r²SCAN+rVV10": 0.67, "r²SCAN": 0.68, "PBEsol": 0.72, "LDA": 0.73}, "d33f_pm_per_V": {"r²SCAN+rVV10": -2.2, "r²SCAN": -2.45, "PBEsol": -2.04, "LDA": -1.63}, "C11_C22_C33_GPa": {"r²SCAN+rVV10": [347, 369, 369], "r²SCAN": [326, 369, 372], "PBEsol": [337, 357, 357], "LDA": [372, 375, 368]}, "C23_C13_C12_GPa": {"r²SCAN+rVV10": [123, 105, 133], "r²SCAN": [123, 98, 123], "PBEsol": [122, 106, 132], "LDA": [129, 122, 151]}, "C44_C55_C66_GPa": {"r²SCAN+rVV10": [80, 79, 113], "r²SCAN": [78, 74, 108], "PBEsol": [74, 74, 107], "LDA": [79, 82, 116]}, "gap_eV": {"r²SCAN+rVV10": 3.86, "r²SCAN": 3.93, "PBEsol": 3.48, "LDA": 3.44, "HSE06": 5.04}, "lattice_constants_A": {"r²SCAN+rVV10": [5.27, 5.062, 5.092], "r²SCAN": [5.287, 5.072, 5.107], "PBEsol": [5.257, 5.051, 5.08], "LDA": [5.212, 5.017, 5.04]}, "what_explains_them_in_r²SCAN+rVV10": {"angles_deg": [90.0, 90.0, 89.9], "volume_per_cation_site_A3": 33.96, "density_g_per_cm3": 5.962, "by_element": {"Zn": {"coordination": 5.0, "bond_A": 2.084, "bader_charge_e": 1.36, "mean_born_charge_e": 2.42, "shift_against_O_pm_per_MV_per_cm": 1.3, "shift_against_O_pm_per_percent_of_strain": -2.49}, "Zr": {"coordination": 6.7, "bond_A": 2.143, "bader_charge_e": 2.69, "mean_born_charge_e": 5.35, "shift_against_O_pm_per_MV_per_cm": 0.95, "shift_against_O_pm_per_percent_of_strain": -1.12}, "O": {"coordination": 3.4, "bond_A": 2.141, "bader_charge_e": -1.34, "mean_born_charge_e": -2.67}}, "mean_stress_in_the_plane_GPa": 0.4, "anions'_mean_polar_shift_A": 0.271, "vacancies'_and_guest_anions'_sites": [{"what": "anion vacancy", "bonded_sites": ["Zn", "Zr", "Zr"], "nearest_dopant_A": 2.0}], "effective_polar_frequency_per_cm": 301, "ions'_part_of_the_permittivity_33": {"linear": 22.9, "between fields of ±1 MV/cm": 22.9}, "with_the_ions_clamped": {"e33_C_per_m2": 0.62, "C33_GPa": 415}, "ions'_part_of_e33_C_per_m2": {"linear": -2.16, "between strains of ±0.5%": -2.17}}}, "tetragonal (P4₂/nmc)": {"orientation": "It has its fourfold axis at about 55° to the film's normal.", "mean_static_permittivity": {"r²SCAN+rVV10": 46.7, "r²SCAN": 52.8, "PBEsol": 50.0, "LDA": 40.2}, "static_permittivity_normal_to_the_film": {"r²SCAN+rVV10": 45.8, "r²SCAN": 51.3, "PBEsol": 48.6, "LDA": 38.6}, "static_permittivity's_principal_values": {"r²SCAN+rVV10": [19.0, 60.3, 60.8], "r²SCAN": [18.9, 68.6, 71.0], "PBEsol": [20.3, 64.7, 65.1], "LDA": [20.8, 49.8, 50.0]}, "mean_optical_permittivity": {"r²SCAN+rVV10": 5.05, "r²SCAN": 5.02, "PBEsol": 5.52, "LDA": 5.53}, "gap_eV": {"r²SCAN+rVV10": 4.39, "r²SCAN": 4.43, "PBEsol": 3.95, "LDA": 3.9, "HSE06": 5.57}, "lattice_constants_A": {"r²SCAN+rVV10": [5.202, 5.084, 5.086], "r²SCAN": [5.224, 5.095, 5.097], "PBEsol": [5.183, 5.073, 5.074], "LDA": [5.123, 5.037, 5.037]}, "share_of_Hf_and_Zr_with_eight_bonds_of_those_that_vacancies_allow": {"r²SCAN+rVV10": 1.0, "r²SCAN": 1.0, "PBEsol": 1.0, "LDA": 1.0}, "what_explains_them_in_r²SCAN+rVV10": {"angles_deg": [89.8, 90.8, 90.4], "volume_per_cation_site_A3": 33.62, "density_g_per_cm3": 6.022, "by_element": {"Zn": {"coordination": 3.7, "bond_A": 1.978, "bader_charge_e": 1.36, "mean_born_charge_e": 2.35, "shift_against_O_pm_per_MV_per_cm": 2.53}, "Zr": {"coordination": 6.6, "bond_A": 2.152, "bader_charge_e": 2.69, "mean_born_charge_e": 5.41, "shift_against_O_pm_per_MV_per_cm": 2.22}, "O": {"coordination": 3.3, "bond_A": 2.148, "bader_charge_e": -1.35, "mean_born_charge_e": -2.7}}, "mean_stress_in_the_plane_GPa": 0.5, "anions'_mean_tetragonal_shift_along_a_b_c_A": [0.26, 0.02, 0.02], "vacancies'_and_guest_anions'_sites": [{"what": "anion vacancy", "bonded_sites": ["Zn", "Zr", "Zr", "Zr"], "nearest_dopant_A": 2.1}], "effective_polar_frequency_per_cm": 211, "ions'_part_of_the_permittivity_33": {"linear": 55.1, "between fields of ±1 MV/cm": 55.1}}}, "monoclinic (P2₁/c)": {"not_found": "It relaxed to a structure nearer to the polar phase. It ended 0.30 Å rms from the pure polar phase, with 2 atoms over 0.7 Å from its sites, and 38% of the way to the monoclinic phase."}}, "r²SCAN+rVV10_structure_of_the_polar_phase": {"cell_A": [[10.54, 0.006, -0.005], [0.013, 10.123, -0.005], [0.013, 0.006, 10.184]], "fractional_positions": {"Zn": "0.9660 0.9777 0.9789", "Zr": "0.9838 0.9918 0.5035; 0.0133 0.7609 0.7548; 0.0149 0.7611 0.2492; 0.9857 0.4878 0.9990; 0.9838 0.4962 0.5036; 0.0149 0.2570 0.7484; 0.0102 0.2648 0.2660; 0.7653 0.9908 0.7489; 0.7725 0.9907 0.2453; 0.7355 0.7581 0.0019; 0.7347 0.7599 0.4998; 0.7658 0.4904 0.7519; 0.7658 0.4934 0.2490; 0.7383 0.2534 0.0018; 0.7334 0.2573 0.4998; 0.4841 0.9898 0.0013; 0.4834 0.9904 0.5012; 0.5152 0.7583 0.7501; 0.5161 0.7602 0.2525; 0.4903 0.4947 0.9992; 0.4843 0.4922 0.4985; 0.5175 0.2584 0.7490; 0.5175 0.2571 0.2503; 0.2612 0.9894 0.7560; 0.2630 0.9893 0.2533; 0.2321 0.7604 0.0032; 0.2329 0.7593 0.5024; 0.2643 0.4964 0.7478; 0.2650 0.4925 0.2462; 0.2526 0.2621 0.9890; 0.2367 0.2582 0.4995", "O": "0.8585 0.8487 0.8676; 0.8834 0.8543 0.6224; 0.8665 0.8583 0.3744; 0.8795 0.8452 0.1247; 0.9343 0.5869 0.8212; 0.8157 0.5912 0.5720; 0.9323 0.5913 0.3224; 0.8158 0.5847 0.0670; 0.8679 0.3514 0.8760; 0.8837 0.3565 0.6248; 0.8653 0.3579 0.3774; 0.8899 0.3540 0.1276; 0.9324 0.0883 0.8032; 0.8131 0.0884 0.5655; 0.9356 0.0914 0.3225; 0.8379 0.0950 0.0714; 0.6124 0.8931 0.8755; 0.6329 0.8933 0.6246; 0.6161 0.8946 0.3750; 0.6348 0.8959 0.1245; 0.6805 0.6562 0.8209; 0.5656 0.6604 0.5682; 0.6831 0.6594 0.3201; 0.5672 0.6602 0.0732; 0.6180 0.3920 0.8745; 0.6344 0.3937 0.6244; 0.6153 0.3933 0.3742; 0.6389 0.3910 0.1241; 0.6816 0.1568 0.8229; 0.5662 0.1587 0.5710; 0.6859 0.1599 0.3169; 0.5694 0.1558 0.0716; 0.3639 0.8571 0.8770; 0.3821 0.8573 0.6274; 0.3661 0.8551 0.3771; 0.3862 0.8570 0.1261; 0.4329 0.5923 0.8204; 0.3173 0.5916 0.5704; 0.4319 0.5895 0.3175; 0.3157 0.5862 0.0679; 0.3711 0.3610 0.8695; 0.3852 0.3564 0.6222; 0.3639 0.3568 0.3708; 0.3918 0.3570 0.1203; 0.4271 0.0969 0.8278; 0.3151 0.0913 0.5746; 0.4322 0.0915 0.3229; 0.3064 0.0910 0.0728; 0.1122 0.8928 0.8822; 0.1321 0.8950 0.6294; 0.1154 0.8933 0.3800; 0.1396 0.8852 0.1337; 0.1822 0.6616 0.8214; 0.0673 0.6602 0.5745; 0.1839 0.6570 0.3242; 0.0713 0.6467 0.0781; 0.1206 0.3946 0.8750; 0.1357 0.3937 0.6241; 0.1149 0.3977 0.3753; 0.1348 0.3587 0.1224; 0.1778 0.1575 0.8291; 0.0663 0.1629 0.5661; 0.1791 0.1587 0.3180"}}, "run_times": ["one phase's search with PET-MAD, and its r²SCAN+rVV10 relaxations in our DFT code, 6 runs (95 atoms): 318 to 1,210 s each on 8 vCPUs (AMD EPYC).", "one phase's r²SCAN+rVV10 relaxations in our DFT code as a clamped film, with starts and steps from PET-MAD, 3 runs (95 atoms): 108 to 969 s each on 8 vCPUs (AMD EPYC, Intel Xeon).", "r²SCAN+rVV10 relaxations and responses to fields and strains, for 2 phases, in our DFT code (95 atoms): 2,050 s on 16 vCPUs (AMD EPYC).", "the phases relaxed again in r²SCAN, in our DFT code, with steps from PET-MAD (95 atoms): 177 s on 8 vCPUs (AMD EPYC).", "r²SCAN relaxations and responses to fields and strains, for 2 phases, in our DFT code (95 atoms): 885 s on 16 vCPUs (AMD EPYC).", "the phases relaxed again in PBEsol, in our DFT code, with steps from PET-MAD (95 atoms): 128 s on 8 vCPUs (Intel Xeon).", "PBEsol relaxations and responses to fields and strains, for 2 phases, in our DFT code (95 atoms): 564 s on 16 vCPUs (AMD EPYC).", "the phases relaxed again in LDA, in our DFT code, with steps from PET-MAD (95 atoms): 300 s on 8 vCPUs (Intel Xeon).", "LDA relaxations and responses to fields and strains, for 2 phases, in our DFT code (95 atoms): 519 s on 16 vCPUs (AMD EPYC).", "HSE06 single points in our DFT code, with a search for lower electronic states (95 atoms): 18 s on one H100."]}